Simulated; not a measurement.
{"material": "amorphous Si₈₃Zn₁₇ oxide", "family": "silicate glasses and oxynitrides", "design": {"base": "Si", "second": "Zn", "second_percent": 17, "third": null, "third_percent": 0, "fourth": null, "fourth_percent": 0, "nitrogen": 0}, "nominal_atomic_percent": {"O": 64.66, "Si": 29.33, "Zn": 6.01}, "method": "The learned potential PET-MAD-S 1.6 cooled 6 melts of about 99 atoms (starting temperature 4100 to 4400 K) at 91 to 98 K/ps, with its pressure corrected to DFT's, to 45% of their starting temperature, and then to 300 K in a few ps. r²SCAN+rVV10 then relaxed each glass's atoms and volume at 0 K. Springs kept the hot anions from pairing. So fast a quench leaves more disorder than a real glass has, and the composition may really crystallise or unmix. VASP then calculated the cells in r²SCAN+rVV10 at one k-point, without spin. A learned potential proposes how the ions follow a strain or a field, and directions in which it slides are pinned. That can leave one cell's modulus a fifth too high. The moduli are Voigt's averages, an upper bound. Neighbours are counted within 1.32 times the cation's usual distance to its three nearest anions, and their means are over the cations. The mean bond length averages each kind of bond's median. The formation energy is from the elements' crystals and molecules, with no correction. The electrons' responses are plain r²SCAN's. The spectrum is of independent electrons on a finer mesh, with the empty bands raised by HSE06's shift. Tauc's line is fitted where α is 30,000 to 200,000 per cm, and no gap is given where it ends well below the cells' lowest transitions. The index is at 633 nm, from ε∞ in a finite field, with that spectrum's dispersion.", "check_against_measurements": {"summary": "Against measurements on dense films and bulk glasses of oxides and oxynitrides, this method's mean error, and its root-mean-square error in a change, were: density 1% low and 5% (45 cases); Young's modulus 18% low and 21% (29 cases); index 1% high and 3% (34 cases); dielectric constant κ 3% low and 37% (76 cases); Tauc gap 13% low and 23% (31 cases, and 1 with no value). Over amorphous materials of all sorts, they were 1% high and 2% for 50 bond lengths, and 1% high and 13% for 53 coordination numbers. No formation energy or thermal conductivity was compared.", "properties": {"density": {"bar": "met", "least_change_taken_as_resolved": "12%"}, "Young's modulus": {"bar": "missed, with an error in a change of 21% (23% among films), against a bar of 11% and 64% for predicting no change", "least_change_taken_as_resolved": "26%"}, "refractive index": {"bar": "missed, with an error in a change of 4.1% among films, against a bar of 3.5% and 19% for predicting no change", "least_change_taken_as_resolved": "7%"}, "dielectric constant κ": {"bar": "missed, with an error in a change of 37% (45% among films), against a bar of 15% and 90% for predicting no change", "least_change_taken_as_resolved": "57%"}, "Tauc gap": {"bar": "missed, with an error in a change of 23%, against a bar of 9% and 39% for predicting no change", "least_change_taken_as_resolved": "26%"}, "mean bond length": {"bar": "missed, with an error in a change of 2.7% among films, against a bar of 2% and 22% for predicting no change", "least_change_taken_as_resolved": "4%"}, "mean coordination number": {"bar": "missed, with an error in a change of 13% (15% among films), against a bar of 10% and 69% for predicting no change", "least_change_taken_as_resolved": "17%"}}}, "density_g_per_cm3": {"mean": 2.533, "standard_error": 0.06, "cells": 6}, "youngs_modulus_gpa": {"mean": 62.283, "standard_error": 4.847, "cells": 6}, "refractive_index": {"mean": 1.502, "standard_error": 0.018, "cells": 4}, "static_dielectric_constant": {"mean": 4.983, "standard_error": 0.44, "cells": 4}, "tauc_gap_ev": {"mean": 5.384, "standard_error": 0.099, "cells": 4}, "mean_coordination": {"mean": 3.976, "standard_error": 0.025, "cells": 6}, "mean_bond_length_angstrom": {"mean": 1.682, "standard_error": 0.003, "cells": 6}, "formation_energy_ev_per_atom": {"mean": -2.775, "standard_error": 0.003, "cells": 6}, "neighbours": {"O": {"Si": {"number": 1.815, "median_distance_angstrom": 1.623}, "Zn": {"number": 0.359, "median_distance_angstrom": 1.982}}, "Si": {"O": {"number": 4.006, "median_distance_angstrom": 1.623}}, "Zn": {"O": {"number": 3.833, "median_distance_angstrom": 1.982}}}, "spectrum": {"note": "Near and below the gap it includes the defect states that so fast a quench leaves.", "photon_energy_ev": [4.4, 4.9, 5.4, 5.9, 6.4, 6.9, 7.4, 7.9, 8.4], "epsilon_2": [0.0, 0.0, 0.014, 0.03, 0.095, 0.146, 0.26, 0.343, 0.415]}, "notes_on_the_results": {"remarks": ["HSE06's highest filled and lowest empty levels at Γ, which may be a defect's, lie 5.57, 5.29, 5.19, 5.19 eV apart in the cells. It puts the six levels on each side of the gap 1.29 eV further apart, on average, than r²SCAN does.", "Tauc's line is fitted to the cells' mean r²SCAN spectrum of independent electrons, raised by that much, where α is 30,000 to 200,000 cm⁻¹. α first reaches 10,000 cm⁻¹ at 6.10 eV and 100,000 cm⁻¹ at 8.40 eV.", "The cells' own indices are 1.550, 1.469, 1.504, 1.484, and those cells' mean density is 2.526 g/cm³."]}, "run_times": ["melt and quench on the learned potential PET-MAD-S 1.6, 6 runs (99 atoms): 3,262 to 10,519 s each on 4 vCPUs (AMD EPYC, Intel Xeon).", "r²SCAN+rVV10 relaxation in VASP, 6 runs (99 atoms): 401 to 2,779 s each on 16 vCPUs (AMD EPYC, Intel Xeon).", "r²SCAN response to a field in VASP, 4 runs (99 atoms): 768 to 1,170 s each on 16 vCPUs (Intel Xeon).", "r²SCAN response to a field in VASP (again, by damped steps, as the Born charges had missed their sum rule), 2 runs (99 atoms): 854 to 1,179 s each on 16 vCPUs (AMD EPYC).", "r²SCAN+rVV10 force constants in VASP, 4 runs (99 atoms): 790 to 1,232 s each on 16 vCPUs (AMD EPYC, Intel Xeon).", "r²SCAN+rVV10 elastic constants in VASP, 6 runs (99 atoms): 1,498 to 4,752 s each on 16 vCPUs (AMD EPYC, Intel Xeon).", "HSE06 levels in VASP, 4 runs (99 atoms): 138 to 166 s each on 16 vCPUs (AMD EPYC, Intel Xeon).", "r²SCAN optical spectrum in VASP, 4 runs (99 atoms): 443 to 949 s each on 16 vCPUs (AMD EPYC, Intel Xeon)."]}